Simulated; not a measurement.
{"formula": "C7H5N3O2", "space_group": "P-1", "property": "spin–orbit splittings at the band edges", "method": {"name": "r²SCAN with spin–orbit coupling", "program": "dft", "known_error": "In our tests on 11 semiconductors with no atom heavier than tellurium, r²SCAN's split-off energies were typically 5% under the measured ones (in Carrier and Wei, arXiv:cond-mat/0403409), while its gaps are usually too narrow, and its spin splittings have had only one test against measurement (Sakano et al., arXiv:1205.3005)."}, "notes": ["The bands, and so the gap, were made self-consistent with spin–orbit coupling, with no atom moved.", "The crystal has an inversion, which with time reversal keeps every level twofold, so no band's spins are split.", "Coordinates of k are in the reciprocal axes of the conventional cell.", "The remaining notes are on the crystal's structure and ground state.", "In a crystal of molecules, the gap in r²SCAN+rVV10 was typically 35 to 45% narrower than by G₀W₀ in our tests."], "values": {"r²SCAN_gap_without_the_coupling_eV": 2.76, "r²SCAN_gap_with_the_coupling_eV": 2.76, "valence_top_at": "zone-boundary point k = (0, 0.5, 0.5)", "conduction_bottom_at": "zone-boundary point k = (0, 0.5, 0.5)", "valence_spin_splitting_meV": 0, "valence_spin_splitting_coefficient_α_eV_Å": 0, "conduction_spin_splitting_meV": 0, "conduction_spin_splitting_coefficient_α_eV_Å": 0}, "structure": {"cell": {"a": 3.624, "b": 6.349, "c": 15.094, "alpha": 80.64, "beta": 83.38, "gamma": 83.84}, "sites": [["C", "2i", 0.1135, 0.4406, 0.2839], ["C", "2i", 0.1814, 0.5336, 0.1946], ["C", "2i", 0.18, 0.547, 0.353], ["C", "2i", 0.3169, 0.7356, 0.1744], ["C", "2i", 0.3163, 0.7484, 0.3322], ["C", "2i", 0.3856, 0.8441, 0.2428], ["C", "2i", 0.3944, 0.8624, 0.4048], ["H", "2i", 0.005, 0.2849, 0.2996], ["H", "2i", 0.1283, 0.4503, 0.1409], ["H", "2i", 0.1283, 0.4743, 0.4227], ["H", "2i", 0.3565, 0.8547, 0.5334], ["H", "2i", 0.4938, 0.9998, 0.2268], ["O", "2i", 0.284, 0.7718, 0.4868], ["O", "2i", 0.4474, 0.9706, 0.6109], ["N", "2i", 0.2169, 0.7065, 0.9607], ["N", "2i", 0.2956, 0.7605, 0.0234], ["N", "2i", 0.397, 0.8388, 0.0847]], "relaxed_in": "r²SCAN+rVV10", "starting_structure": "a measured one from the Crystallography Open Database"}, "ground_state": {"method": "r²SCAN+rVV10", "program": "dft", "energy_above_hull_meV_per_atom": 315, "magnetic_order": "none"}, "notes_on_the_results": {"notes": ["Without the coupling, neither edge is a threefold level that lies clear of the other bands, so no split-off energy is given.", "The remaining notes are on the crystal's structure and ground state.", "Its volume ends 7% smaller than in the measured structure from which it began. The calculation leaves out thermal and zero-point expansion."]}, "run_times": {"this_property": ["r²SCAN single point, 2 runs (34 atoms): 5 s (30 k-points) and 16 s (120 k-points) on 16 vCPUs (AMD EPYC).", "r²SCAN single point with band energies, 2 runs (34 atoms, 30 k-points): 7 s (bands at 24 k-points) and 16 s (bands at 122 k-points) on 16 vCPUs (AMD EPYC).", "r²SCAN+SOC single point with band energies (34 atoms, 30 k-points, with a search for the band edges over many further k-points): 17 s on 16 vCPUs (AMD EPYC).", "Together these used 16 vCPU-minutes."]}}